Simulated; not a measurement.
{"formula": "LaSc3Co", "space_group": "Pm-3m", "property": "optical response and colour of a metal", "method": {"name": "r²SCAN", "program": "dft", "known_error": "In our tests on 21 metals, its reflectance near 633 nm missed the measured one by 4 percentage points in the median, but by 19 to 28 in copper, TiN and AuAl₂, and in an earlier test by 38 in VN."}, "notes": ["The spectrum is that of independent particles, without local fields or spin–orbit coupling. The free electrons' damping isn't calculated, but taken as 0.1 eV. The transitions between bands are smeared by 0.1 eV, and their lifetimes, which would smooth peaks and dips, are left out.", "A reflectance is a flat surface's at normal incidence, and the colour is that of its mirror reflection in daylight. They and ε are means over polarisations. The film is free-standing and has that mean ε, and the sunlight is AM1.5G. The sphere is far smaller than the wavelength, and a value for a range is a mean over photon energy. The dip is the lowest clear local minimum from 390 to 750 nm, and its place is only rough.", "r²SCAN misplaces the f levels of La, so the transitions from or to them are unreliable.", "The lowest plasmon is taken as the first energy at which ε₁ rises through zero with an ε₂ under 2, or under 5 if that zero is sharp. The strongest peak of energy loss can lie far higher. Over 8 eV ε₁ often grazes zero, so the plasmon can be many eV wide, and another zero could have counted. Its energy hasn't been tested against measurement.", "The remaining notes are on the crystal's structure and ground state.", "r²SCAN puts the magnetic metals Cr, Fe and Co too low in energy beside many of their compounds, so one that has been made can seem unstable, most of all where that element is among its competing phases."], "structure": {"cell": {"a": 4.975}, "sites": [["La", "1a", 0, 0, 0], ["Sc", "3c", 0, 0.5, 0.5], ["Co", "1b", 0.5, 0.5, 0.5]], "relaxed_in": "r²SCAN", "starting_structure": "a calculated one from the Alexandria database"}, "values": {"unscreened_plasma_energy_of_free_electrons_eV": 2.94, "lowest_plasmon_eV": 12.18, "interband_onset_eV": null, "reflectance_percent": {"450 nm": 60, "550 nm": 54, "633 nm": 52, "650 nm": 51}, "permittivity_at_633_nm": {"ε1": 4.6, "ε2": 22}, "dip_in_reflectance": {"wavelength_nm": 720, "reflectance_percent": 45}, "interband_ε2": {"0.5 eV": 63, "0.75 eV": 41, "1 eV": 26, "1.25 eV": 15, "1.5 eV": 17, "2 eV": 22, "3 eV": 12, "5 eV": 5.2}, "colour_CIELAB": {"L*": 78, "a*": 0, "b*": -5, "C*": 5}, "sunlight_absorbed_by_an_opaque_piece_percent": 44, "daylight_through_a_10_nm_film_percent": 21, "absorption_of_a_small_sphere_in_water_um2_per_um3": {"400 to 700 nm": 14, "700 to 1350 nm": 7.3}, "mean_interband_ε2_from_800_to_2500_nm": 30}, "ground_state": {"method": "r²SCAN", "program": "dft", "energy_above_hull_meV_per_atom": 53, "magnetic_order": "none"}, "notes_on_the_results": {"notes": ["The mean ε₁ first rises through zero at 1.32 eV, but with an ε₂ of 16 that is too damped to count as a plasmon. The lowest zero that is sharp, or has little loss, is the plasmon at 12.18 eV.", "Up to 8 eV, the mean ε₂ of the transitions between bands has local peaks of 22 at 2.0 eV, 7.8 at 4.0 eV and 6.2 at 5.5 eV. It is already over 1 at 0.3 eV, the lowest energy that is looked at, so no onset is given. A clear window, in which it stays under 1 just above the plasmon, is looked for only where the plasmon lies under 5 eV.", "Between 0.5 and 5 eV, a small sphere of it in water absorbs with its most prominent peak at 3.76 eV, where its cross-section for each volume is 75 μm² per μm³ and ε is −3.3 + 5.3i. By 5 eV that cross-section has risen further, to 96. The sphere's plasmon needs ε₁ near −3.5 and a small ε₂."]}, "run_times": {"this_property": ["r²SCAN single point with independent-particle optics (5 atoms, 500 k-points, 99 bands, k·p interpolation between the k-points): 30 s on 4 vCPUs (AMD EPYC)."]}}